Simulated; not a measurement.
{"formula": "Li2NiGe3O8", "space_group": "P4_332", "property": "band gap", "method": {"name": "HSE06, without phonons or spin–orbit coupling", "program": "dft", "known_error": "In our tests on 44 magnetic insulators of 3d metals, HSE06 missed the measured gap, mostly an edge of absorption, by 0.7 eV on average, and was usually too wide."}, "notes": ["The least direct gap is taken within one spin.", "Excitations within a partly filled d shell can absorb light far below this gap.", "The remaining notes are on the crystal's structure and ground state.", "r²SCAN+U can choose the wrong magnetic order, or give one to a crystal that really has none."], "caution": "The crystal's structure or ground state is in some doubt; see the notes after the results.", "structure": {"cell": {"a": 8.189}, "sites": [["Li", "8c", 0.5034, 0.5034, 0.5034], ["Ni", "4a", 0.125, 0.125, 0.125], ["Ge", "12d", 0.125, 0.6222, 0.6278], ["O", "8c", 0.3659, 0.3659, 0.3659], ["O", "24e", 0.1, 0.8731, 0.1063]], "relaxed_in": "r²SCAN+U (U = 2.4 eV on Ni)", "starting_structure": "a measured one from the Crystallography Open Database"}, "values": {"band_gap_eV": 4.86, "gap_type": "indirect, but nearly direct", "valence_top_at": "M", "conduction_bottom_at": "Γ", "least_direct_gap_eV": 4.88, "least_direct_gap_at": "Γ", "sizes_of_the_largest_moments_within_atomic_spheres_μB": {"Ni": 1.7}}, "ground_state": {"method": "r²SCAN+U", "program": "dft", "energy_above_hull_meV_per_atom": 0, "band_gap_eV": 3.74, "magnetic_order": "ferromagnetic", "kind_of_order_is_decided_in_this_method": false}, "notes_on_the_results": {"notes": ["Both edges belong to the majority spin.", "The remaining notes are on the crystal's structure and ground state.", "The magnetic order is undecided, since the lowest states are too close to rank with confidence.", "The gap depends on the order: in r²SCAN+U and on the same k-points, another state, with opposed spins and no net moment, has a gap that is 0.05 eV wider."]}, "run_times": {"this_property": ["HSE06 single point (56 atoms, 2×2×2 k-mesh, spin-polarised): 33 s on 16 vCPUs (AMD EPYC)."]}}